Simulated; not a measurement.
{"formula": "Ca2IrCu2", "space_group": "C2/c", "property": "optical response and colour of a metal", "method": {"name": "r²SCAN", "program": "dft", "known_error": "In our tests on 21 metals, its reflectance near 633 nm missed the measured one by 4 percentage points in the median, but by 19 to 28 in copper, TiN and AuAl₂, and in an earlier test by 38 in VN."}, "notes": ["The spectrum is that of independent particles, without local fields or spin–orbit coupling. The free electrons' damping isn't calculated, but taken as 0.1 eV. The transitions between bands are smeared by 0.1 eV, and their lifetimes, which would smooth peaks and dips, are left out.", "A reflectance is a flat surface's at normal incidence, and the colour is that of its mirror reflection in daylight. They and ε are means over polarisations. The film is free-standing and has that mean ε, and the sunlight is AM1.5G. The sphere is far smaller than the wavelength, and a value for a range is a mean over photon energy.", "r²SCAN puts the filled d bands of Cu too high, so any transitions from them begin too low, in a true metal by some tenths of an eV.", "The lowest plasmon is taken as the first energy at which ε₁ rises through zero with an ε₂ under 2, or under 5 if that zero is sharp. The strongest peak of energy loss can lie far higher."], "values": {"unscreened_plasma_energy_of_free_electrons_eV": 3.28, "least_unscreened_plasma_energy_over_polarisations_eV": 2.87, "polarisation_of_plasmon_and_onset": "in the direction in which the crystal conducts best", "lowest_plasmon_eV": 7.76, "interband_onset_eV": null, "reflectance_percent": {"450 nm": 51, "550 nm": 54, "633 nm": 52, "650 nm": 52}, "permittivity_at_633_nm": {"ε1": -0.59, "ε2": 17}, "interband_ε2": {"0.5 eV": 51, "0.75 eV": 38, "1 eV": 29, "1.25 eV": 23, "1.5 eV": 19, "2 eV": 17, "3 eV": 9.5, "5 eV": 5.4}, "plasmonic_quality_−ε1/ε2_at_633_nm": 0.04, "colour_CIELAB": {"L*": 78, "a*": -3, "b*": 2, "C*": 4}, "sunlight_absorbed_by_an_opaque_piece_percent": 44, "daylight_through_a_10_nm_film_percent": 27, "width_of_hyperbolic_range_eV": 0.0, "absorption_of_a_small_sphere_in_water_um2_per_um3": {"400 to 700 nm": 20, "700 to 1350 nm": 6.3}, "mean_interband_ε2_from_800_to_2500_nm": 30}, "structure": {"cell": {"a": 8.879, "b": 5.412, "c": 8.205, "beta": 102.08}, "sites": [["Ca", "8f", 0.1524, 0.1257, 0.1572], ["Ir", "4e", 0, 0.6312, 0.25], ["Cu", "8f", 0.1264, 0.3747, 0.5019]], "relaxed_in": "r²SCAN", "starting_structure": "a calculated one from the Alexandria database"}, "ground_state": {"method": "r²SCAN", "program": "dft", "energy_above_hull_meV_per_atom": 66, "magnetic_order": "none"}, "notes_on_the_results": {"notes": ["The free electrons' plasma energy is 3.28 eV (3.9 at 10° from c, 3.0 nearly perpendicular to the bc plane and 2.9 along b). The plasmon is given for light polarised in the direction in which the crystal conducts best. With the transitions between bands, the lowest plasmon lies at 7.76 eV, where that polarisation's ε₁ rises through zero and ε₂, with the free electrons' part, is 1.8.", "For light polarised in the direction in which the crystal conducts best, the ε₂ of the transitions between bands is already over 1 at 0.3 eV, the lowest energy that is looked at, so no onset is given. A clear window, in which it stays under 1 just above the plasmon, is looked for only where the plasmon lies under 5 eV.", "At 633 nm, by axis, ε is −7.0 + 19i at 6° from c, 2.4 + 15i nearly perpendicular to the bc plane and 2.8 + 16i along b. Depending on the polarisation, the reflectance runs from 47 to 61%, a contrast of 14 points.", "The absorption of a small sphere of it in water has no strong, clear peak between 0.5 and 5 eV, but rises to 97 μm² per μm³ by 5 eV. The sphere's plasmon needs ε₁ near −3.5 and a small ε₂.", "From 0.52 eV to 2.28 eV, ε₁ is negative for one polarisation and positive for another, and that is the widest of several such stretches. But to count as hyperbolic it has to be larger in size than ε₂ in both, and no such range is 0.05 eV wide. Within that stretch it comes nearest at 1.48 eV, where ε is −8.8 + 23i at 17° from c and 4.5 + 17i along b."]}, "run_times": {"this_property": ["r²SCAN single point with independent-particle optics (10 atoms, 300 k-points, 150-point k-mesh for the optics, 162 bands, k·p interpolation between the k-points): 7.1 min on 4 vCPUs (Intel Xeon)."]}}